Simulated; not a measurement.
{"formula": "Nd7S6Cl9", "space_group": "P2/c", "property": "refractive index and optical absorption", "method": {"name": "r²SCAN+rVV10 by independent particles, moved to HSE06's gap, without excitons, local fields, phonons or spin–orbit coupling", "program": "our DFT code", "known_error": "We have no test with 4f electrons held in the core, and in our tests on 54 other crystals with direct gaps over 1.2 eV, it missed the refractive index measured below the gap by 3% on average."}, "notes": ["The 4f electrons of Nd are held in the core, so every transition from or to them is missing, and the real crystal can absorb light below these onsets.", "The onsets share the error of HSE06's gap. In our tests on six semiconductors with 4f electrons in the core, HSE06's gap was narrower than the measured one, mostly an edge of absorption, by 0.35 eV on average and by up to 0.6.", "Coordinates of k are in the reciprocal axes of the conventional cell.", "The remaining notes are on the crystal's structure and ground state.", "Nd is calculated as trivalent, with its 4f electrons held in the core, so their moment and levels are left out. Its PAW file is pslibrary's, regenerated with an added f projector that was set by agreement with VASP.", "The gap in r²SCAN+rVV10 is usually too narrow, but the 4f levels that are left out, above all Pr's and Tb's, can really lie inside a wide gap, and make the real one narrower still."], "structure": {"cell": {"a": 24.327, "b": 6.672, "c": 6.964, "beta": 97.73}, "sites": [["Nd", "2e", 0, 0.2134, 0.25], ["Nd", "4g", 0.1434, 0.1959, 0.8785], ["Nd", "4g", 0.2849, 0.1961, 0.3632], ["Nd", "4g", 0.4231, 0.2186, 0.0082], ["S", "4g", 0.0715, 0.0384, 0.5752], ["S", "4g", 0.2175, 0.0556, 0.6191], ["S", "4g", 0.361, 0.0551, 0.6883], ["Cl", "2f", 0.5, 0.944, 0.25], ["Cl", "4g", 0.0598, 0.4561, 0.9424], ["Cl", "4g", 0.1895, 0.4336, 0.2318], ["Cl", "4g", 0.3207, 0.4185, 0.0345], ["Cl", "4g", 0.4442, 0.3851, 0.3864]], "relaxed_in": "r²SCAN+rVV10", "starting_structure": "a measured one from the Crystallography Open Database"}, "values": {"refractive_index_at_long_wavelengths": 2.18, "electronic_permittivity": 4.74, "refractive_index_at_589_nm": 2.26, "refractive_index_at_589_nm_by_polarisation": {"along b": 2.19, "at 32° from c": 2.29, "at 39° from a": 2.31}, "birefringence_at_long_wavelengths": 0.101, "birefringence_at_589_nm": 0.129, "abbe_number": 18, "onset_of_direct_absorption_at_1_per_μm_eV": 3.29, "onset_above_band_gap_eV": 0.31, "onset_of_direct_absorption_at_10_per_μm_eV": 4.18, "direct_absorption_at_589_nm_per_μm": 0, "efficiency_of_an_ideal_solar_cell_0.5_μm_thick_by_direct_absorption_percent": 2.0}, "ground_state": {"method": "r²SCAN+rVV10", "program": "our DFT code", "energy_above_hull_meV_per_atom": 27, "magnetic_order_without_4f_moments": "none"}, "notes_on_the_results": {"notes": ["Every transition is moved up by 0.56 eV, which makes the least direct gap 2.99 eV, as in HSE06. That is also its band gap, to within 0.02 eV.", "The transition across r²SCAN+rVV10's least direct gap, at the zone-boundary point k = (0, 0.5, 0), is weak: its Kane energy 2|p|²/m is 0.03 eV, as a mean over polarisations. The first transition at that point whose mean Kane energy is 1 eV or more lies 0.92 eV higher.", "Direct absorption that is under 1 per μm, but can still matter in a thick piece, begins at the least direct gap of 2.99 eV.", "Some polarisation reaches 1 per μm at 3.26 eV, and at 4.01 eV all of them do, a spread of 0.75 eV. The first polarisation lies nearly perpendicular to the bc plane and the last along b, 90° apart.", "Up to 10 eV, the mean ε₂, smoothed by 0.1 eV, has a peak of 7.9 at 7.4 eV.", "Sunlight (AM1.5G) offers 2.0 mA/cm² above the band gap of 2.98 eV, of which a film 500 nm thick on a mirror, with no reflection at its front, absorbs 0.8. With only the radiative loss of a perfect absorber with that gap, a film's efficiency would be 2.0%."]}, "run_times": {"this_property": ["Our DFT code, HSE06 single point with band energies (44 atoms, 9 k-points, bands at 8 k-points): 10 min on 32 vCPUs (AMD EPYC).", "Our DFT code, r²SCAN+rVV10 single point with independent-particle optics (44 atoms, 18 k-points, 448 bands, k·p interpolation between the k-points): 1.9 min on 16 vCPUs (AMD EPYC).", "Our DFT code, r²SCAN+rVV10 single point with independent-particle optics (44 atoms, 18 k-points, 1 k-point for the optics, 146 empty bands): 55 s on 16 vCPUs (AMD EPYC).", "Together these used 6.1 vCPU-hours."]}}